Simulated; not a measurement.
{"formula": "MgGa2SiAs4", "space_group": "I-42m", "property": "point defect", "of": {"defect": "Mg on Ga's site"}, "method": {"name": "HSE06 supercell at one k-point, with the atoms held where r²SCAN left them after a search in PBEsol, and corrected for its size", "program": "VASP 6.6.1, with our DFT code for the band gap and the permittivities, and pydefect 0.10.1 for the correction", "known_error": "This sort of defect wasn't checked systematically, but donors' levels deeper than 0.1 eV were 0.3 eV from measured ones on average, and anion vacancies' 0.5 eV."}, "notes": ["Charges from +1 to −1 were calculated, in a supercell of 48 atoms whose images lie 10.7 Å apart. There, at one mean-value k-point, away from Γ, VASP relaxed eight defect structures with PBEsol, and then, with r²SCAN, the best at each charge that the defect held. A relaxation stops, often at its first step in the second functional, once it is predicted to gain under 4 meV more in the first or 8 meV in the second, and that gain is counted. One that runs out of steps may have up to 50 meV left. The size correction (after Kumagai and Oba) uses a static permittivity of 12.5.", "Only the nearest neighbours are listed, so longer bonds may be left out.", "The remaining notes are on the crystal's structure and ground state.", "The gap in r²SCAN is typically 20 to 30% too narrow, by our tests."], "caution": "Some of these results are doubtful; see the notes after them.", "structure": {"cell": {"a": 5.769, "c": 11.111}, "sites": [["Mg", "2a", 0, 0, 0], ["Ga", "4d", 0, 0.5, 0.25], ["Si", "2b", 0, 0, 0.5], ["As", "8i", 0.2341, 0.2341, 0.3751]], "relaxed_in": "r²SCAN", "starting_structure": "a calculated one from the Alexandria database"}, "values": {"host_band_gap_eV": 1.55, "stable_charges": [0, -1], "transition_levels": [{"charges": "0/-1", "above_valence_band_eV": null, "below_conduction_band_eV": null}]}, "ground_state": {"method": "r²SCAN", "program": "our DFT code", "energy_above_hull_meV_per_atom": 14, "magnetic_order": "none"}, "notes_on_the_results": {"notes": ["VASP then ran HSE06 on two of the defect's structures and on the perfect cell, with the atoms held. Those are the states that were stable in r²SCAN or might become so, and the hybrid hasn't tested any other charge. The valence-band top is the perfect cell's highest level, moved by r²SCAN's step from its k-point to the true top, and the gap of 1.6 eV is HSE06's by our DFT code.", "A carrier is widely spread in the hybrid. In so small a cell its exchange with itself and the size correction then make its level too deep, so that isn't settled. In our tests such acceptors came out 0.15 to 0.35 eV deeper than measured.", "As the Fermi level rises through the gap, the defect's charge goes from 0 to −1. (0/−1) isn't settled, and came out 0.14 eV above the valence-band top and 1.41 eV below the conduction-band bottom. No positive state was found to be stable in the gap.", "Counting from the valence-band top, the study from r²SCAN's energies, in the same gap, has (0/−1) shallow, about 0.038 eV from the valence-band top by a hydrogen-like model.", "At a charge of −1, it has 4 As at 2.55 Å, where Ga had 4 As at 2.47 Å. At a charge of 0, with one unpaired electron and 45% of the atoms' spin on five As, it has 4 As at 2.55 to 2.58 Å, where Ga had 4 As at 2.47 Å.", "At a charge of 0 a carrier has a wide orbital, which in so small a cell gains up to 0.12 eV too much by exchange with itself, so it may be bound that much less."]}, "run_times": {"this_property": ["Our DFT code, r²SCAN single point (8 atoms, 75 k-points): 7 s on 4 vCPUs (AMD EPYC).", "Our DFT code, HSE06 single point with band energies (8 atoms, 75 k-points, bands at 2 k-points): 46 s on 16 vCPUs (AMD EPYC).", "Our DFT code, r²SCAN single point with band energies (8 atoms, 5×5×5 k-mesh, bands at 4 k-points): 8 s on 4 vCPUs (AMD EPYC).", "Our DFT code, r²SCAN DFPT Γ-point phonons, permittivity and Born charges with their ground state (8 atoms, 147 k-points, 8×8×8 k-mesh for the density and further k-points of its own for the field's response): 46 s on 16 vCPUs (AMD EPYC).", "pydefect, finite-size charge corrections, 8 runs: 2 to 3 s each on 4 vCPUs (AMD EPYC), summing to 17 s.", "Its runs, timed or not, include those on the perfect crystal, and the semilocal search for the defect's structures."]}}